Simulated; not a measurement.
{"formula": "Ba3Au8Zn3", "space_group": "C2/m", "property": "plasma frequency and Fermi velocity", "method": {"name": "r²SCAN", "program": "The DFT code and BoltzTraP2 26.3.1", "known_error": "In our tests on 28 metals, its plasma frequencies missed the measured ones by 13% in the median and were mostly too high, most of all in the magnets Fe and FeSn, at 1.7 and 2.6 times the measured."}, "notes": ["BoltzTraP2 interpolated the bands from 1403 irreducible k-points. The sums over the Fermi surface are at 300 K, without spin–orbit coupling. The plasma frequency is Drude's, unscreened. All electrons are taken to have one mean free path λ, which isn't calculated. Correlations that make electrons heavier are left out."], "structure": {"cell": {"a": 17.271, "b": 4.603, "c": 9.506, "beta": 120.33}, "sites": [["Ba", "2a", 0, 0, 0], ["Ba", "4i", 0.2951, 0, 0.333], ["Au", "4i", 0.1065, 0, 0.3864], ["Au", "4i", 0.1383, 0, 0.8468], ["Au", "4i", 0.3602, 0, 0.7578], ["Au", "4i", 0.4819, 0, 0.3006], ["Zn", "2c", 0, 0, 0.5], ["Zn", "4i", 0.3216, 0, 0.9924]], "relaxed_in": "r²SCAN", "starting_structure": "a calculated one from the Alexandria database"}, "values": {"plasma_frequency_eV": 3.42, "rms_fermi_velocity_1e5_m_per_s": 5.61, "resistivity_times_mean_free_path_1e-16_ohm_m2": 25.7, "lowest_plasma_frequency_eV": 2.89, "highest_plasma_frequency_eV": 4.0, "resistivity_times_mean_free_path_along_best_axis_1e-16_ohm_m2": 19.9, "resistivity_times_mean_free_path_along_worst_axis_1e-16_ohm_m2": 34.7}, "ground_state": {"method": "r²SCAN", "program": "dft", "energy_above_hull_meV_per_atom": 65, "magnetic_order": "none"}, "notes_on_the_results": {"notes": ["The plasma frequency is 4.00 eV along b, 3.27 at 3° from c and 2.89 at 3° from the normal to the bc plane, with a root mean square of 3.42. On their own k-mesh, these sums have 0.33 states per eV and atom at the Fermi level.", "The resistivity times λ is 19.9 × 10⁻¹⁶ Ω m² along b, 26.4 at 5° from c and 34.7 at 5° from the normal to the bc plane, with a harmonic mean of 25.7."]}, "run_times": {"this_property": ["r²SCAN single point with band energies, 8 runs (14 atoms, 144 k-points): from 38 s (bands at 69 k-points) to 3.0 min (bands at 514 k-points) on 16 vCPUs (Intel Xeon), summing to 12 min.", "BoltzTraP2, band interpolation and Boltzmann transport, 4 runs (14 atoms, 7 bands): from 4 s (69 irreducible k-points) to 9 s (1,403 irreducible k-points) on 4 vCPUs (Intel Xeon), summing to 22 s.", "Together these used 3.1 vCPU-hours."]}}